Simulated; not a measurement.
{"formula": "ScAlO3", "space_group": "R-3", "property": "electric field gradients and quadrupole couplings", "method": {"name": "r²SCAN", "program": "dft", "known_error": "In our tests on 74 crystals, 83 quadrupole couplings of various elements lay typically 10% from the measured ones, and within 25% four times in five, though small ones can be far off."}, "notes": ["The gradients are for atoms at rest. Vzz is the tensor's principal value of largest size. A coupling is the size of eQVzz/h, for the isotope's tabulated quadrupole moment Q (Stone, IAEA, INDC(NDS)-0833, 2021).", "The remaining notes are on the crystal's structure and ground state.", "The gap in r²SCAN is typically 20 to 30% too narrow, by our tests."], "caution": "Some of these results are doubtful; see the notes after them.", "structure": {"cell": {"a": 5.031, "c": 13.729}, "sites": [["Sc", "6c", 0, 0, 0.1382], ["Al", "6c", 0, 0, 0.347], ["O", "18f", 0.0189, 0.3776, 0.9221]], "relaxed_in": "r²SCAN", "starting_structure": "a calculated one from the Open Quantum Materials Database"}, "values": {"sites": {"Sc": {"Vzz_1e21_V_per_m2": 1.93, "asymmetry": 0.0, "isotope": "45Sc", "quadrupole_coupling_size_MHz": 10.3, "highest_NQR_line_MHz": 2.2}, "Al": {"Vzz_1e21_V_per_m2": 0.5, "asymmetry": 0.0, "Vzz_axis": "along c", "isotope": "27Al", "quadrupole_coupling_size_MHz": 1.76, "highest_NQR_line_MHz": 0.528}, "O": {"Vzz_1e21_V_per_m2": -2.73, "asymmetry": 0.85, "isotope": "17O", "quadrupole_coupling_size_MHz": 1.69, "highest_NQR_line_MHz": 0.458}}}, "ground_state": {"method": "r²SCAN", "program": "dft", "energy_above_hull_meV_per_atom": 70, "magnetic_order": "none"}, "notes_on_the_results": {"notes": ["By Löwdin's projections, Al's p orbital along the axis of Vzz holds 0.44 electrons, and the two across it 0.43 each on average. These counts move charge from anions to cations, so they compare only between sites with like neighbours, and to about 0.03 electron. In our tests an imbalance of under 0.2 electron followed the gradient poorly.", "Where the asymmetry is near 1, Vzz's sign and axis say little.", "The remaining notes are on the crystal's structure and ground state.", "Another structure of this formula, a measured one (COD 1544886) in space group Pnma, lies 55 meV per atom below the crystal."]}, "run_times": {"this_property": ["r²SCAN single point with electric field gradients (10 atoms, 432 k-points): 7 s on 4 vCPUs (AMD EPYC).", "r²SCAN single point (10 atoms, 432 k-points): 10 s on 4 vCPUs (AMD EPYC).", "Together these used 68 vCPU-seconds."]}}